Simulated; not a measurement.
{"series": "Loss of X from HfCl3X as a radical, in the gas", "what_changes": "the ligand X", "about": "These values are gathered from the members' own records, and the series may have further members that aren't given here. A pair of members is compared in the methods that have both. The methods disagree on it if two put it in opposite orders, each by more than any stated margin, and it's otherwise too close to tell if one is within that margin. Signs are counted likewise. A percentage is null where the mean size is within the margin. Agreement between methods doesn't show that they're right.", "quantities": [{"quantity": "the reaction's enthalpy at 298 K, in kJ/mol", "methods_and_checks": ["Single points, in Gaussian bases, on PBE0-D3(BJ) structures, with shared vibrational and spin–orbit terms. CCSD(T) is in a triple-zeta basis, with MP2's correction to quadruple zeta. A member may never have been made. The check that follows covers only the members that are marked as within it. On 30 measured transition metals' bond enthalpies (nearly all to F, Cl or methyl, and none of them to Zr or Hf), ωB97M-V is off by a mean of 18 kJ/mol (4.8%), and passes the marks that were set beforehand."], "members": [{"member": "HfCpCl3 (X = Cp)", "ωB97M-V": 436.1, "PBE0-D3(BJ)": 425.3, "r²SCAN-D4": 411.5, "ωB97M(2)": 450.9, "CCSD(T)": 438.3}, {"member": "HfHCl3 (X = H)", "ωB97M-V": 320.2, "PBE0-D3(BJ)": 305.9, "r²SCAN-D4": 309.4, "ωB97M(2)": 316.8, "CCSD(T)": 318.7}, {"member": "HfMeCl3 (X = Me)", "ωB97M-V": 326.6, "PBE0-D3(BJ)": 317.9, "r²SCAN-D4": 307.0, "ωB97M(2)": 327.0, "CCSD(T)": 321.0}, {"member": "HfEtCl3 (X = Et)", "ωB97M-V": 303.2, "PBE0-D3(BJ)": 293.8, "r²SCAN-D4": 282.6, "ωB97M(2)": 307.0, "CCSD(T)": 302.4}, {"member": "Hf(nPr)Cl3 (X = nPr, propyl)", "ωB97M-V": 306.4, "PBE0-D3(BJ)": 297.1, "r²SCAN-D4": 286.0, "ωB97M(2)": 310.9, "CCSD(T)": 306.4}, {"member": "Hf(iPr)Cl3 (X = iPr, isopropyl)", "ωB97M-V": 286.7, "PBE0-D3(BJ)": 276.0, "r²SCAN-D4": 264.8, "ωB97M(2)": 293.6, "CCSD(T)": 289.8}, {"member": "Hf(nBu)Cl3 (X = nBu, butyl)", "ωB97M-V": 307.2, "PBE0-D3(BJ)": 298.0, "r²SCAN-D4": 286.8, "ωB97M(2)": 312.0, "CCSD(T)": 307.5}, {"member": "Hf(iBu)Cl3 (X = iBu, isobutyl)", "ωB97M-V": 310.8, "PBE0-D3(BJ)": 299.9, "r²SCAN-D4": 288.9, "ωB97M(2)": 315.7, "CCSD(T)": 309.9}, {"member": "Hf(tBu)Cl3 (X = tBu, tert-butyl)", "ωB97M-V": 278.8, "PBE0-D3(BJ)": 265.3, "r²SCAN-D4": 254.4, "ωB97M(2)": 287.8, "CCSD(T)": 284.0}, {"member": "Hf(CH2tBu)Cl3 (X = CH2tBu, neopentyl)", "ωB97M-V": 312.5, "PBE0-D3(BJ)": 301.7, "r²SCAN-D4": 289.3, "ωB97M(2)": 316.1, "CCSD(T)": 310.3}, {"member": "Hf(CH2SiMe3)Cl3 (X = CH2SiMe3, trimethylsilylmethyl)", "ωB97M-V": 339.8, "PBE0-D3(BJ)": 332.0, "r²SCAN-D4": 319.4, "ωB97M(2)": 343.5, "CCSD(T)": 337.5}, {"member": "Hf(CH2Ph)Cl3 (X = CH2Ph, benzyl)", "ωB97M-V": 284.1, "PBE0-D3(BJ)": 273.0, "r²SCAN-D4": 261.0, "ωB97M(2)": 293.0, "CCSD(T)": 284.9}, {"member": "Hf(CF3)Cl3 (X = CF3, trifluoromethyl)", "ωB97M-V": 303.2, "PBE0-D3(BJ)": 282.0, "r²SCAN-D4": 279.9, "ωB97M(2)": 300.1, "CCSD(T)": 297.4}, {"member": "Hf(vinyl)Cl3 (X = vinyl, vinyl)", "ωB97M-V": 355.6, "PBE0-D3(BJ)": 346.7, "r²SCAN-D4": 335.6, "ωB97M(2)": 359.5, "CCSD(T)": 354.2}, {"member": "HfPhCl3 (X = Ph)", "ωB97M-V": 363.3, "PBE0-D3(BJ)": 353.4, "r²SCAN-D4": 340.6, "ωB97M(2)": 370.1, "CCSD(T)": 364.0}, {"member": "Hf(SiH3)Cl3 (X = SiH3, silyl)", "ωB97M-V": 256.6, "PBE0-D3(BJ)": 251.3, "r²SCAN-D4": 240.5, "ωB97M(2)": 255.9, "CCSD(T)": 255.1}, {"member": "Hf(SiMe3)Cl3 (X = SiMe3, trimethylsilyl)", "ωB97M-V": 259.1, "PBE0-D3(BJ)": 249.9, "r²SCAN-D4": 237.9, "ωB97M(2)": 259.4, "CCSD(T)": 257.9}, {"member": "Hf(SiCl3)Cl3 (X = SiCl3, trichlorosilyl)", "ωB97M-V": 265.1, "PBE0-D3(BJ)": 257.3, "r²SCAN-D4": 244.3, "ωB97M(2)": 266.7, "CCSD(T)": 266.0}, {"member": "Hf(GeH3)Cl3 (X = GeH3, germyl)", "ωB97M-V": 247.2, "PBE0-D3(BJ)": 248.7, "r²SCAN-D4": 241.8, "ωB97M(2)": 255.2, "CCSD(T)": 256.5}, {"member": "HfFCl3 (X = F)", "ωB97M-V": 657.9, "PBE0-D3(BJ)": 644.6, "r²SCAN-D4": 659.2, "ωB97M(2)": 655.5, "CCSD(T)": 665.6}, {"member": "HfCl4 (X = Cl)", "ωB97M-V": 503.4, "PBE0-D3(BJ)": 499.5, "r²SCAN-D4": 505.4, "ωB97M(2)": 502.4, "CCSD(T)": 501.2}, {"member": "HfCl3Br (X = Br)", "ωB97M-V": 424.6, "PBE0-D3(BJ)": 431.2, "r²SCAN-D4": 436.9, "ωB97M(2)": 436.8, "CCSD(T)": 436.8}, {"member": "HfCl3I (X = I)", "ωB97M-V": 339.0, "PBE0-D3(BJ)": 350.0, "r²SCAN-D4": 350.1, "ωB97M(2)": 355.6, "CCSD(T)": 355.6}, {"member": "HfCl3(NCO) (X = NCO, isocyanato)", "ωB97M-V": 514.8, "PBE0-D3(BJ)": 513.5, "r²SCAN-D4": 510.0, "ωB97M(2)": 522.0, "CCSD(T)": 519.6}, {"member": "HfCl3(NH2) (X = NH2, amido)", "ωB97M-V": 446.7, "PBE0-D3(BJ)": 436.0, "r²SCAN-D4": 431.2, "ωB97M(2)": 448.6, "CCSD(T)": 446.1}, {"member": "HfCl3(NHMe) (X = NHMe, methylamido)", "ωB97M-V": 419.3, "PBE0-D3(BJ)": 408.8, "r²SCAN-D4": 402.5, "ωB97M(2)": 426.1, "CCSD(T)": 425.9}, {"member": "HfCl3(NHEt) (X = NHEt, ethylamido)", "ωB97M-V": 421.9, "PBE0-D3(BJ)": 411.6, "r²SCAN-D4": 405.3, "ωB97M(2)": 429.6, "CCSD(T)": 429.8}, {"member": "HfCl3(NHiPr) (X = NHiPr, isopropylamido)", "ωB97M-V": 428.8, "PBE0-D3(BJ)": 418.4, "r²SCAN-D4": 412.0, "ωB97M(2)": 436.9, "CCSD(T)": 436.3}, {"member": "HfCl3(NHtBu) (X = NHtBu, tert-butylamido)", "ωB97M-V": 432.4, "PBE0-D3(BJ)": 421.1, "r²SCAN-D4": 413.4, "ωB97M(2)": 440.2, "CCSD(T)": 438.8}, {"member": "HfCl3(NMe2) (X = NMe2, dimethylamido)", "ωB97M-V": 399.4, "PBE0-D3(BJ)": 389.1, "r²SCAN-D4": 381.7, "ωB97M(2)": 410.3, "CCSD(T)": 410.6}, {"member": "HfCl3(NEtMe) (X = NEtMe, ethylmethylamido)", "ωB97M-V": 399.8, "PBE0-D3(BJ)": 389.4, "r²SCAN-D4": 381.6, "ωB97M(2)": 411.4, "CCSD(T)": 412.0}, {"member": "HfCl3(NEt2) (X = NEt2, diethylamido)", "ωB97M-V": 398.1, "PBE0-D3(BJ)": 387.8, "r²SCAN-D4": 379.5, "ωB97M(2)": 410.4, "CCSD(T)": 411.4}, {"member": "HfCl3(NiPr2) (X = NiPr2, diisopropylamido)", "ωB97M-V": 407.3, "PBE0-D3(BJ)": 395.4, "r²SCAN-D4": 385.0, "ωB97M(2)": 419.0, "CCSD(T)": 417.7}, {"member": "HfCl3(NC4H8) (X = NC4H8, pyrrolidino)", "ωB97M-V": 394.1, "PBE0-D3(BJ)": 383.1, "r²SCAN-D4": 374.6, "ωB97M(2)": 406.0, "CCSD(T)": 406.1}, {"member": "HfCl3(NSi2H6) (X = NSi2H6, disilylamido)", "ωB97M-V": 479.0, "PBE0-D3(BJ)": 467.9, "r²SCAN-D4": 458.2, "ωB97M(2)": 489.5, "CCSD(T)": 490.2}, {"member": "HfCl3(hmds) (X = hmds, bis(trimethylsilyl)amido)", "ωB97M-V": 479.7, "PBE0-D3(BJ)": 468.0, "r²SCAN-D4": 454.1, "ωB97M(2)": 489.7, "CCSD(T)": 488.3}, {"member": "HfCl3(OH) (X = OH, hydroxo)", "ωB97M-V": 554.0, "PBE0-D3(BJ)": 539.9, "r²SCAN-D4": 544.2, "ωB97M(2)": 555.9, "CCSD(T)": 561.6}, {"member": "HfCl3(OMe) (X = OMe, methoxo)", "ωB97M-V": 506.0, "PBE0-D3(BJ)": 491.0, "r²SCAN-D4": 491.0, "ωB97M(2)": 515.4, "CCSD(T)": 525.0}, {"member": "HfCl3(OEt) (X = OEt, ethoxo)", "ωB97M-V": 508.2, "PBE0-D3(BJ)": 493.2, "r²SCAN-D4": 492.8, "ωB97M(2)": 519.0, "CCSD(T)": 529.3}, {"member": "HfCl3(OiPr) (X = OiPr, isopropoxo)", "ωB97M-V": 518.8, "PBE0-D3(BJ)": 504.0, "r²SCAN-D4": 502.9, "ωB97M(2)": 529.0, "CCSD(T)": 537.9}, {"member": "HfCl3(OtBu) (X = OtBu, tert-butoxo)", "ωB97M-V": 523.1, "PBE0-D3(BJ)": 508.1, "r²SCAN-D4": 506.8, "ωB97M(2)": 534.0, "CCSD(T)": 542.6}, {"member": "HfCl3(OCH2CF3) (X = OCH2CF3, 2,2,2-trifluoroethoxo)", "ωB97M-V": 508.1, "PBE0-D3(BJ)": 492.2, "r²SCAN-D4": 492.0, "ωB97M(2)": 516.6, "CCSD(T)": 526.5}, {"member": "HfCl3(OPh) (X = OPh, phenoxo)", "ωB97M-V": 435.9, "PBE0-D3(BJ)": 425.7, "r²SCAN-D4": 421.6, "ωB97M(2)": 444.2, "CCSD(T)": 449.0}, {"member": "HfCl3(OSiH3) (X = OSiH3, siloxo)", "ωB97M-V": 577.3, "PBE0-D3(BJ)": 562.8, "r²SCAN-D4": 562.0, "ωB97M(2)": 586.1, "CCSD(T)": 595.0}, {"member": "HfCl3(OSiMe3) (X = OSiMe3, trimethylsiloxo)", "ωB97M-V": 586.1, "PBE0-D3(BJ)": 572.1, "r²SCAN-D4": 569.5, "ωB97M(2)": 595.4, "CCSD(T)": 604.0}, {"member": "HfCl3(SH) (X = SH, sulfanyl)", "ωB97M-V": 386.4, "PBE0-D3(BJ)": 385.0, "r²SCAN-D4": 384.7, "ωB97M(2)": 389.2, "CCSD(T)": 386.1}, {"member": "HfCl3(SMe) (X = SMe, methanethiolato)", "ωB97M-V": 367.6, "PBE0-D3(BJ)": 364.6, "r²SCAN-D4": 363.9, "ωB97M(2)": 373.6, "CCSD(T)": 371.2}, {"member": "HfCl3(StBu) (X = StBu, tert-butanethiolato)", "ωB97M-V": 375.5, "PBE0-D3(BJ)": 373.5, "r²SCAN-D4": 371.5, "ωB97M(2)": 381.7, "CCSD(T)": 378.8}, {"member": "HfCl3(O2CH) (X = O2CH, formato)", "note": "CCSD(T) is unsure for O2CH, whose T1 diagnostic is 0.050. The DFT code warned of O2CH in CCSD(T) (other roots, reference not lowest), so that method's value is less sure.", "ωB97M-V": 541.8, "PBE0-D3(BJ)": 511.4, "r²SCAN-D4": 497.6, "ωB97M(2)": 543.3, "CCSD(T)": 551.8}, {"member": "HfCl3(OAc) (X = OAc, acetato)", "note": "The DFT code warned of OAc in CCSD(T) (other roots, reference not lowest), so that method's value is less sure.", "ωB97M-V": 551.2, "PBE0-D3(BJ)": 522.1, "r²SCAN-D4": 510.6, "ωB97M(2)": 550.5, "CCSD(T)": 557.0}, {"member": "HfCl3(acac) (X = acac, acetylacetonato)", "ωB97M-V": 530.7, "PBE0-D3(BJ)": 519.2, "r²SCAN-D4": 522.0, "ωB97M(2)": 536.6, "CCSD(T)": 537.3}, {"member": "HfCl3(Me-amd) (X = Me-amd, N,N'-dimethylacetamidinato)", "note": "The DFT code warned of Me-amd in CCSD(T) (reference not lowest), so that method's value is less sure.", "ωB97M-V": 491.6, "PBE0-D3(BJ)": 477.2, "r²SCAN-D4": 466.0, "ωB97M(2)": 503.3, "CCSD(T)": 500.3}, {"member": "HfCl3(dmp) (X = dmp, 3-dimethylaminopropyl)", "ωB97M-V": 400.1, "PBE0-D3(BJ)": 381.4, "r²SCAN-D4": 367.5, "ωB97M(2)": 408.9, "CCSD(T)": 403.2}], "agreement": {"margin": 4.0, "all methods": {"on_each_member's_sign": {"agree": 53, "disagree": 0}, "on_each_pair's_order": {"agree": 1293, "disagree": 27, "too_close_to_tell": 58}}, "PBE0-D3(BJ) against ωB97M-V": {"on_each_member's_sign": {"agree": 53, "disagree": 0}, "on_each_pair's_order": {"agree": 1326, "disagree": 8, "too_close_to_tell": 44}, "mean_difference": -10.5, "mean_absolute_difference_as_percent_of_the_mean_size": 2.7, "mean_absolute_difference_in_changes_between_members_as_percent_of_their_mean_size": 5.9}, "r²SCAN-D4 against ωB97M-V": {"on_each_member's_sign": {"agree": 53, "disagree": 0}, "on_each_pair's_order": {"agree": 1305, "disagree": 19, "too_close_to_tell": 54}, "mean_difference": -16.6, "mean_absolute_difference_as_percent_of_the_mean_size": 4.3, "mean_absolute_difference_in_changes_between_members_as_percent_of_their_mean_size": 9.3}, "ωB97M(2) against ωB97M-V": {"on_each_member's_sign": {"agree": 53, "disagree": 0}, "on_each_pair's_order": {"agree": 1335, "disagree": 0, "too_close_to_tell": 43}, "mean_difference": 6.47, "mean_absolute_difference_as_percent_of_the_mean_size": 1.7, "mean_absolute_difference_in_changes_between_members_as_percent_of_their_mean_size": 4.6}, "CCSD(T) against ωB97M-V": {"on_each_member's_sign": {"agree": 53, "disagree": 0}, "on_each_pair's_order": {"agree": 1327, "disagree": 4, "too_close_to_tell": 47}, "mean_difference": 6.4, "mean_absolute_difference_as_percent_of_the_mean_size": 1.8, "mean_absolute_difference_in_changes_between_members_as_percent_of_their_mean_size": 7.1}}}, {"quantity": "the length of the bond that breaks, in Å", "methods_and_checks": ["Relaxed in PBE0-D3(BJ), in the DFT code. On 33 measured gas-phase bond lengths, PBE0-D3(BJ) is off by a mean of 0.009 Å (0.5%), and passes the marks that were set beforehand."], "members": [{"member": "HfHCl3 (X = H)", "PBE0-D3(BJ)": 1.811}, {"member": "HfMeCl3 (X = Me)", "PBE0-D3(BJ)": 2.162}, {"member": "HfEtCl3 (X = Et)", "PBE0-D3(BJ)": 2.162}, {"member": "Hf(nPr)Cl3 (X = nPr, propyl)", "PBE0-D3(BJ)": 2.162}, {"member": "Hf(iPr)Cl3 (X = iPr, isopropyl)", "PBE0-D3(BJ)": 2.167}, {"member": "Hf(nBu)Cl3 (X = nBu, butyl)", "PBE0-D3(BJ)": 2.161}, {"member": "Hf(iBu)Cl3 (X = iBu, isobutyl)", "PBE0-D3(BJ)": 2.15}, {"member": "Hf(tBu)Cl3 (X = tBu, tert-butyl)", "PBE0-D3(BJ)": 2.174}, {"member": "Hf(CH2tBu)Cl3 (X = CH2tBu, neopentyl)", "PBE0-D3(BJ)": 2.167}, {"member": "Hf(CH2SiMe3)Cl3 (X = CH2SiMe3, trimethylsilylmethyl)", "PBE0-D3(BJ)": 2.142}, {"member": "Hf(CH2Ph)Cl3 (X = CH2Ph, benzyl)", "PBE0-D3(BJ)": 2.214}, {"member": "Hf(CF3)Cl3 (X = CF3, trifluoromethyl)", "PBE0-D3(BJ)": 2.272}, {"member": "Hf(vinyl)Cl3 (X = vinyl, vinyl)", "PBE0-D3(BJ)": 2.157}, {"member": "HfPhCl3 (X = Ph)", "PBE0-D3(BJ)": 2.16}, {"member": "Hf(SiH3)Cl3 (X = SiH3, silyl)", "PBE0-D3(BJ)": 2.707}, {"member": "Hf(SiMe3)Cl3 (X = SiMe3, trimethylsilyl)", "PBE0-D3(BJ)": 2.705}, {"member": "Hf(SiCl3)Cl3 (X = SiCl3, trichlorosilyl)", "PBE0-D3(BJ)": 2.707}, {"member": "Hf(GeH3)Cl3 (X = GeH3, germyl)", "PBE0-D3(BJ)": 2.717}, {"member": "HfFCl3 (X = F)", "PBE0-D3(BJ)": 1.871}, {"member": "HfCl4 (X = Cl)", "PBE0-D3(BJ)": 2.302}, {"member": "HfCl3Br (X = Br)", "PBE0-D3(BJ)": 2.453}, {"member": "HfCl3I (X = I)", "PBE0-D3(BJ)": 2.671}, {"member": "HfCl3(NCO) (X = NCO, isocyanato)", "PBE0-D3(BJ)": 1.988}, {"member": "HfCl3(NH2) (X = NH2, amido)", "PBE0-D3(BJ)": 1.981}, {"member": "HfCl3(NHMe) (X = NHMe, methylamido)", "PBE0-D3(BJ)": 1.973}, {"member": "HfCl3(NHEt) (X = NHEt, ethylamido)", "PBE0-D3(BJ)": 1.971}, {"member": "HfCl3(NHiPr) (X = NHiPr, isopropylamido)", "PBE0-D3(BJ)": 1.968}, {"member": "HfCl3(NHtBu) (X = NHtBu, tert-butylamido)", "PBE0-D3(BJ)": 1.976}, {"member": "HfCl3(NMe2) (X = NMe2, dimethylamido)", "PBE0-D3(BJ)": 1.97}, {"member": "HfCl3(NEtMe) (X = NEtMe, ethylmethylamido)", "PBE0-D3(BJ)": 1.966}, {"member": "HfCl3(NEt2) (X = NEt2, diethylamido)", "PBE0-D3(BJ)": 1.965}, {"member": "HfCl3(NiPr2) (X = NiPr2, diisopropylamido)", "PBE0-D3(BJ)": 1.965}, {"member": "HfCl3(NC4H8) (X = NC4H8, pyrrolidino)", "PBE0-D3(BJ)": 1.965}, {"member": "HfCl3(NSi2H6) (X = NSi2H6, disilylamido)", "PBE0-D3(BJ)": 1.996}, {"member": "HfCl3(hmds) (X = hmds, bis(trimethylsilyl)amido)", "PBE0-D3(BJ)": 1.987}, {"member": "HfCl3(OH) (X = OH, hydroxo)", "PBE0-D3(BJ)": 1.87}, {"member": "HfCl3(OMe) (X = OMe, methoxo)", "PBE0-D3(BJ)": 1.86}, {"member": "HfCl3(OEt) (X = OEt, ethoxo)", "PBE0-D3(BJ)": 1.858}, {"member": "HfCl3(OiPr) (X = OiPr, isopropoxo)", "PBE0-D3(BJ)": 1.857}, {"member": "HfCl3(OtBu) (X = OtBu, tert-butoxo)", "PBE0-D3(BJ)": 1.855}, {"member": "HfCl3(OCH2CF3) (X = OCH2CF3, 2,2,2-trifluoroethoxo)", "PBE0-D3(BJ)": 1.878}, {"member": "HfCl3(OPh) (X = OPh, phenoxo)", "PBE0-D3(BJ)": 1.876}, {"member": "HfCl3(OSiH3) (X = OSiH3, siloxo)", "PBE0-D3(BJ)": 1.886}, {"member": "HfCl3(OSiMe3) (X = OSiMe3, trimethylsiloxo)", "PBE0-D3(BJ)": 1.871}, {"member": "HfCl3(SH) (X = SH, sulfanyl)", "PBE0-D3(BJ)": 2.399}, {"member": "HfCl3(SMe) (X = SMe, methanethiolato)", "PBE0-D3(BJ)": 2.37}, {"member": "HfCl3(StBu) (X = StBu, tert-butanethiolato)", "PBE0-D3(BJ)": 2.375}]}]}